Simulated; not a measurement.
{"formula": "Ba2Pd3ZnSn4", "space_group": "P-4m2", "property": "optical response and colour of a metal", "method": {"name": "r²SCAN", "program": "dft", "known_error": "In our tests on 21 metals, its reflectance near 633 nm missed the measured one by 4 percentage points in the median, but by 19 to 28 in copper, TiN and AuAl₂, and in an earlier test by 38 in VN."}, "notes": ["The spectrum is that of independent particles, without local fields or spin–orbit coupling. The free electrons' damping isn't calculated, but taken as 0.1 eV. The transitions between bands are smeared by 0.1 eV, and their lifetimes, which would smooth peaks and dips, are left out.", "A reflectance is a flat surface's at normal incidence, and the colour is that of its mirror reflection in daylight. They and ε are means over polarisations. The film is free-standing and has that mean ε, and the sunlight is AM1.5G. The sphere is far smaller than the wavelength, and a value for a range is a mean over photon energy.", "The lowest plasmon is taken as the first energy at which ε₁ rises through zero with an ε₂ under 2, or under 5 if that zero is sharp. The strongest peak of energy loss can lie far higher. Over 8 eV ε₁ often grazes zero, so the plasmon can be many eV wide, and another zero could have counted. Its energy hasn't been tested against measurement."], "structure": {"cell": {"a": 4.73, "c": 11.019}, "sites": [["Ba", "2g", 0, 0.5, 0.2458], ["Pd", "1a", 0, 0, 0], ["Pd", "2g", 0, 0.5, 0.6246], ["Zn", "1b", 0.5, 0.5, 0], ["Sn", "1c", 0.5, 0.5, 0.5], ["Sn", "1d", 0, 0, 0.5], ["Sn", "2g", 0, 0.5, 0.8734]], "relaxed_in": "r²SCAN", "starting_structure": "a calculated one from the Alexandria database"}, "values": {"unscreened_plasma_energy_of_free_electrons_eV": 4.42, "least_unscreened_plasma_energy_over_polarisations_eV": 3.22, "polarisation_of_plasmon_and_onset": "across c", "lowest_plasmon_eV": 11.39, "interband_onset_eV": null, "reflectance_percent": {"450 nm": 42, "550 nm": 57, "633 nm": 62, "650 nm": 62}, "permittivity_at_633_nm": {"ε1": -7.8, "ε2": 14}, "interband_ε2": {"0.5 eV": 54, "0.75 eV": 37, "1 eV": 28, "1.25 eV": 22, "1.5 eV": 17, "2 eV": 13, "3 eV": 5.7, "5 eV": 6.6}, "plasmonic_quality_−ε1/ε2_at_633_nm": 0.57, "colour_CIELAB": {"L*": 80, "a*": 0, "b*": 15, "C*": 15}, "sunlight_absorbed_by_an_opaque_piece_percent": 39, "daylight_through_a_10_nm_film_percent": 39, "width_of_hyperbolic_range_eV": 0.0, "absorption_of_a_small_sphere_in_water_um2_per_um3": {"400 to 700 nm": 29, "700 to 1350 nm": 6.2}, "mean_interband_ε2_from_800_to_2500_nm": 30}, "ground_state": {"method": "r²SCAN", "program": "dft", "energy_above_hull_meV_per_atom": 40, "magnetic_order": "none"}, "notes_on_the_results": {"notes": ["The free electrons' plasma energy is 4.42 eV (4.9 across c and 3.2 along c). The plasmon is given for light polarised across c, where the crystal conducts best. That polarisation's ε₁ first rises through zero at 3.20 eV, but with an ε₂ of 6.2 that is too damped to count as a plasmon. The lowest zero that is sharp, or has little loss, is the plasmon at 11.39 eV.", "Up to 8 eV, the mean ε₂ of the transitions between bands has a local peak of 8.2 at 3.8 eV. For light polarised across c, the ε₂ of the transitions between bands is already over 1 at 0.3 eV, the lowest energy that is looked at, so no onset is given. A clear window, in which it stays under 1 just above the plasmon, is looked for only where the plasmon lies under 5 eV.", "At 633 nm, depending on the polarisation, it reflects 61% across c and 66% along c, a contrast of 6 points by the unrounded values.", "Between 0.5 and 5 eV, a small sphere of it in water absorbs with its most prominent peak at 2.92 eV, where its cross-section for each volume is 42 μm² per μm³ and ε is −2.3 + 5.8i for the polarisation that absorbs most. By 5 eV that cross-section has risen further, to 70. The sphere's plasmon needs ε₁ near −3.5 and a small ε₂.", "From 2.57 eV to 3.19 eV, ε₁ is negative for one polarisation and positive for another, and that is the widest of several such stretches. But to count as hyperbolic it has to be larger in size than ε₂ in both, and no such range is 0.05 eV wide. Within that stretch it comes nearest at 2.81 eV, where ε is −3.5 + 6.4i across c and 2.6 + 4.8i along c."]}, "run_times": {"this_property": ["r²SCAN single point with independent-particle optics (10 atoms, 256 k-points, 128-point k-mesh for the optics, 168 bands, k·p interpolation between the k-points): 2.6 min on 4 vCPUs (AMD EPYC)."]}}